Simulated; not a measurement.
{"title": "Diffusion of La through NiAl, by Al vacancies", "series": ["Guests in NiAl, on the Al site", "La in intermetallic compounds, on a host atom's site"], "method": "Plane-wave PAW DFT in our DFT code, in a neutral periodic cell of the ideal crystal, of fixed size, at 0 K, with no zero-point energy or spin–orbit coupling. The learned potential PET-OMat-S 1.0 proposed starting structures, and gives none of the values. r²SCAN relaxed them with quicker settings: a 2×2×2 k-mesh, a smearing of 0.2 eV, coarser grids, larger cores for a host's late metals, and plane waves that fade out around 390 eV. r²SCAN's energies are single points at those structures, on a 6×6×6 mesh (interpolated from a coarser one) with that cutoff at 510 eV and a search for lower electronic and magnetic states, and are extrapolated from a smearing of 0.1 eV to none. PBEsol, RPBE and optB86b-vdW gave single points on the coarse mesh, with spin only where r²SCAN has moments and with those structures stretched to each one's own lattice, and take r²SCAN's correction for the mesh.", "search": "The potential found 10 forms and tried 64 paths between them. r²SCAN then made 16 relaxations, screened the saddles that could matter by single points, and made 1 climbing-image elastic band, from bent starts. No saddle's vibrations were calculated. The search allows one vacancy, within 5.2 Å of the guest, and at most one host atom on a wrong site, so it leaves out clusters of vacancies. This is diffusion through the perfect lattice, while in a real film grain boundaries are often much faster.", "definitions": "The migration barrier is the highest saddle of the lowest path found on which the guest can travel without end, over the defect's lowest form. The pair has to travel as a whole, so the vacancy must also get round the guest, or leave it and come back. A binding energy is positive where the two attract. The activation energies are the highest saddle over the lone guest on its site, with and without the cost of making the vacancy, and hold at low temperature while few guests are paired. But where a vacancy costs less than the binding energy, most guests on these sites are paired in equilibrium, so the one with equilibrium vacancies counts from the pair, and equals the migration barrier. Clusters aren't allowed for. A guest that prefers another sort of site has to pay that difference too. A removed host atom goes to a reservoir at either of two limits. Each is where the host meets that pure element (face-centred cubic Ni; face-centred cubic Al) or, if that comes first, where the other element's vacancies cost nothing. Each method has its own limits, which are named as in r²SCAN. These are outer bounds, which ignore antisites, the host's other compounds and any that the guest would form. A relaxation volume is by how much the defect would swell a free crystal, and directions are on the conventional cell's three axes.", "known_errors": "Against measurements, the main method's activation energies with equilibrium vacancies, taken at a pure element's chemical potential or midway between the two and not at these records' narrower limits, were 51% off on average (2.25 eV, and at worst 101% too high, for Mo in MoSi₂) for 10 cases in TiC, ZrC, NbC, NiAl, MoSi₂, TiSi₂, CoSi₂ and TiN, and 9 were too high. That misses our mark for the values. The other functionals erred alike. The cell's size and the search's limits explain a part. The rest, which wasn't tested, is probably that real samples are off stoichiometry, and diffuse by clusters of defects or along boundaries. So diffusion in a real film may be many decades faster. The barrier wasn't checked apart from the other terms. In tests, a final mesh 1.6 times as dense moved 9 barriers by 0.01 eV on average (0.4% of their size, and 0.03 eV at most), and 21 vacancies' formation energies by 0.03 eV on average (1.4% of their size, and 0.13 eV at most). Cells of twice the size moved 14 barriers by 0.09 eV on average (3.0% of their size, and 0.39 eV at most), and 12 vacancies' formation energies by 0.07 eV on average (2.3% of their size, and 0.29 eV at most). VASP in our DFT code's place moved 7 barriers by 0.01 eV on average (0.3% of their size, and 0.02 eV at most), and 4 vacancies' formation energies by 0.01 eV on average (0.3% of their size, and 0.02 eV at most). The search can miss a lower path or form. Of 53 routes that a test searched again, twice as hard and with other potentials, 4 ended with a saddle or a resting form over 0.1 eV lower, and 2 with one that much higher, by up to 23% of the barrier. Binding energies are less sure in proportion. The denser mesh moved 7 of them by 0.03 eV on average (9% of their size, and 0.06 eV at most), and the larger cells moved 10 by 0.04 eV (10%, and 0.14 eV at most).", "doubts": ["Some of these results are doubtful; see the notes after them."], "host": {"name": "NiAl", "structure": "CsCl type", "space_group": "Pm-3m (221)", "r²SCAN lattice constants, Å": [2.864, 2.864, 2.864], "r²SCAN bulk modulus, GPa": 176, "supercell": "108 sites, at least 12.15 Å from their images", "formation energy, eV per atom": {"r²SCAN": -0.67, "PBEsol": -0.67, "RPBE": -0.64, "optB86b-vdW": -0.66}, "r²SCAN mean Bader charges, e": {"Ni": -1.94, "Al": 1.94}, "r²SCAN chemical potentials, in eV from the pure elements'": {"Ni-rich": {"Ni": 0.0, "Al": -1.35}, "Al-rich (where Ni vacancies cost nothing)": {"Ni": -1.06, "Al": -0.29}}}, "values": {"migration barrier, eV": {"r²SCAN": 3.21, "PBEsol": 2.95, "RPBE": 2.75, "optB86b-vdW": 2.83}, "vacancy's formation energy, eV": {"against pure Al": {"r²SCAN": 2.3, "PBEsol": 2.22, "RPBE": 2.09, "optB86b-vdW": 2.13}, "Ni-rich": {"r²SCAN": 0.96, "PBEsol": 0.88, "RPBE": 0.81, "optB86b-vdW": 0.82}, "Al-rich (where Ni vacancies cost nothing)": {"r²SCAN": 2.01, "PBEsol": 2.0, "RPBE": 1.86, "optB86b-vdW": 1.88}}, "activation energy with equilibrium vacancies, eV": {"Ni-rich": {"r²SCAN": 3.21, "PBEsol": 2.95, "RPBE": 2.75, "optB86b-vdW": 2.83}, "Al-rich (where Ni vacancies cost nothing)": {"r²SCAN": 3.29, "PBEsol": 3.26, "RPBE": 2.87, "optB86b-vdW": 2.95}}, "the lone vacancy": "It rebuilds itself, which gains 0.47 eV in r²SCAN with the quicker settings. Empty or shared site: Ni. An atom of Ni stands on a site of Al.", "binding energy of the lowest pair, eV": {"r²SCAN": 1.93, "PBEsol": 1.69, "RPBE": 1.74, "optB86b-vdW": 1.76}, "activation energy at a fixed concentration of vacancies, eV": {"r²SCAN": 1.28, "PBEsol": 1.26, "RPBE": 1.01, "optB86b-vdW": 1.07}, "the path's highest hop that moves the guest": {"in which": "an atom of Al moves 2.92 Å and the guest moves 1.37 Å", "its top over the lowest pair, eV": {"r²SCAN": 3.21, "PBEsol": 2.95, "RPBE": 2.75, "optB86b-vdW": 2.83}}, "directions": "That barrier is for travel in all three dimensions.", "agreement": "r²SCAN, PBEsol, RPBE and optB86b-vdW put the migration barrier from 2.75 to 3.21 eV, a spread of 14% of r²SCAN's value."}, "rates": {"about": "Each is log₁₀ of a rate in s⁻¹, as ν exp(−E/kT) with that functional's energy. ν is 5.6 THz, the frequency in a sine-shaped well of the limiting hop's r²SCAN height, length and mass. That leaves out the entropy and the number of equivalent hops, which can add two or more decades, and an error of 0.1 eV is 0.75 decades at 400 °C.", "one pair's passages over the highest saddle": {"100 °C": {"r²SCAN": -30.6, "PBEsol": -27.1, "RPBE": -24.4, "optB86b-vdW": -25.5}, "400 °C": {"r²SCAN": -11.3, "PBEsol": -9.3, "RPBE": -7.8, "optB86b-vdW": -8.5}, "800 °C": {"r²SCAN": -2.3, "PBEsol": -1.1, "RPBE": -0.2, "optB86b-vdW": -0.5}}}, "the lowest form, in r²SCAN": {"form": "The guest lies off the sites, 1.43 Å from the nearest. Empty sites: Al (1.4 Å from the guest), Al (1.4 Å from the guest).", "guest's nearest atoms' distances, Å": {"Ni": [2.48, 2.48, 2.48, 2.48]}, "guest's Bader charge, e": 1.19, "guest's Bader volume, Å³": 18.4, "guest's moment, μB": 0.0, "relaxation volume, Å³": 12.6, "atoms around the guest (x y z from it, Å)": "Ni 0.00 1.75 -1.75; Ni 0.00 1.75 1.75; Ni 0.00 -1.76 1.75; Ni 0.00 -1.76 -1.75; Al 1.40 0.00 -2.91; Al -1.40 0.00 -2.91; Al -1.40 0.00 2.91; Al 1.40 0.00 2.91; Al 1.40 2.92 0.00; Al -1.40 2.92 0.00; Al -1.40 -2.92 0.00; Al 1.40 -2.92 0.00; Ni 2.76 1.42 -1.42; Ni -2.76 -1.42 -1.42; Ni -2.76 1.42 -1.42; Ni 2.76 -1.42 -1.42; Ni -2.76 1.42 1.42; Ni 2.76 -1.42 1.42; Ni 2.76 1.42 1.42; Ni -2.76 -1.42 1.42"}, "the highest saddle, in r²SCAN": {"on a hop in which": "an atom of Al moves 2.92 Å and the guest moves 1.37 Å", "guest's nearest atoms' distances, Å": {"Ni": [2.54, 2.54, 2.62, 2.62, 2.75, 2.75, 2.78, 2.79], "Al": [2.98, 3.01, 3.01, 3.02, 3.05, 3.22]}, "guest's Bader charge, e": 0.97, "guest's Bader volume, Å³": 17.5, "guest's moment, μB": 0.0, "relaxation volume, Å³": 19.1, "atoms around the guest (x y z from it, Å)": "Ni -1.08 -1.58 -1.67; Ni -1.09 -1.57 1.67; Ni -1.10 1.71 1.66; Ni -1.11 1.71 -1.65; Ni 1.81 -1.45 -1.48; Ni 1.81 -1.45 1.48; Ni 1.78 1.55 -1.47; Ni 1.78 1.55 1.48; Al 0.38 -2.95 0.00; Al -2.75 1.21 0.02; Al 0.36 0.07 -2.99; Al 0.36 0.07 3.00; Al 0.31 3.04 0.00; Al 3.22 0.07 0.00"}, "path": {"about": "Energies here are r²SCAN's with the quicker settings, over form A, which is the lowest with the final ones. These hops can be repeated without end, and each round advances the guest by 2.03 Å along [1 1 0] on average.", "forms": {"A": {"energy, eV": 0.0, "form": "The guest lies off the sites, 1.43 Å from the nearest. Empty sites: Al (1.4 Å from the guest), Al (1.4 Å from the guest)."}, "B": {"energy, eV": 2.3, "form": "The guest is on a site of Al, 0.08 Å from its centre. Empty site: Al (4.0 Å from the guest)."}}, "hops": [{"from": "A", "to": "B", "in which": "an atom of Al moves 2.92 Å and the guest moves 1.37 Å", "top, eV": 3.23}, {"from": "B", "to": "A", "in which": "an atom of Al moves 2.92 Å and the guest moves 1.37 Å", "top, eV": 3.23}]}, "notes_on_the_results": {"doubts": ["The host's atoms are arranged otherwise in the lowest pair than round the lone vacancy. The other methods take r²SCAN's choice for each, which may itself make their binding energies differ."]}, "run_times": ["r²SCAN relaxation of the perfect supercell, in our DFT code (108 atoms): 32 s on 16 vCPUs (AMD EPYC).", "r²SCAN single points at the full cutoff, on the fine mesh with a search for lower electronic states, and on the coarse mesh, in our DFT code, 2 runs (107 to 108 atoms): 1,017 to 1,209 s each on 16 vCPUs (AMD EPYC).", "single points in PBEsol, RPBE, optB86b-vdW, in our DFT code, 2 runs (107 to 108 atoms): 93 to 97 s each on 8 vCPUs (AMD EPYC).", "relaxations of a reference crystal or molecule in each functional, in our DFT code, 8 runs (1 to 4 atoms): 6 to 32 s each on 8 vCPUs (AMD EPYC, Intel Xeon).", "a search for forms and paths with the learned potential PET-OMat-S 1.0, which only proposes structures (107 atoms): 622 s on 8 vCPUs (AMD EPYC).", "a stretch of the search for the lowest path, which is many r²SCAN relaxations and elastic bands, in our DFT code (107 atoms): 49 s on one H100.", "r²SCAN single points at the full cutoff, on the fine mesh with a search for lower electronic states, and on the coarse mesh, in our DFT code, 3 runs (107 to 108 atoms): 47 to 66 s each on one H100.", "single points in PBEsol, RPBE, optB86b-vdW, in our DFT code, 2 runs (107 to 108 atoms): 17 to 19 s each on one H100.", "a search for single sites' forms with the learned potential PET-OMat-S 1.0, which only proposes structures, 2 runs (107 to 108 atoms): 56 to 195 s each on 4 vCPUs (AMD EPYC).", "r²SCAN relaxations of one site, in our DFT code, 2 runs (107 to 108 atoms): 53 to 54 s each on 8 vCPUs (AMD EPYC)."]}